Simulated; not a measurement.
{"material": "LaSc₀.₂₅In₀.₇₅O₃/La₀.₅Bi₀.₅InO₃ on La₀.₅Bi₀.₅InO₃(001)", "family": "junctions of perovskite oxides", "design": {"substrate": "La0.5Bi0.5InO3", "face": "001", "first": "LaSc0.25In0.75O3", "second": "La0.5Bi0.5InO3"}, "junction": "LaSc₀.₂₅In₀.₇₅O₃/La₀.₅Bi₀.₅InO₃ on La₀.₅Bi₀.₅InO₃(001)", "structure": "perovskite", "substrate": "La₀.₅Bi₀.₅InO₃", "face": "(001)", "method": {"program": "dft", "version": "0.2.0 for most permittivities and relaxations of superlattices", "settings": "PAW at 520 eV. Each layer is relaxed in r²SCAN as a strained bulk crystal. Its band edges are those of a dielectric-dependent hybrid, which is PBE0 with its share of exact exchange set once to the inverse of the layer's electronic permittivity in r²SCAN. r²SCAN adds the shifts from a finer k-mesh and from spin–orbit coupling. The potentials at the atoms of an r²SCAN superlattice line up the two layers, whose middles are held while the interfaces relax, and the barriers are the mean of its two interfaces'."}, "check_against_measurements": {"summary": "The barrier for holes was compared with five measured junctions (Schafranek et al., 2011; Treske et al., 2015; Baniecki et al., 2017; Kim et al., 2019; Hoffmann et al., 2026), which are too few for a verdict. Two of the five are photoemission values that their authors think 0.3 and 0.4 eV too small, and two more junctions were left out since laboratories disagree. Its mean error was 0.58 eV in a value, more than the measured values' mean size of 0.34 eV, and 0.43 eV in a change between two junctions, which beats predicting no change (0.73 eV) only through one of the five. Two barriers calculated as 1.1 eV were measured as 0.16 and 0.30 eV, and one calculated as −0.54 eV as 0.15 eV. HSE06, which hadn't been chosen beforehand, did better on the same five, with 0.37 eV in a value and 0.16 eV in a change. The barrier for electrons did worse than predicting no change, with a mean error of 1.2 eV on six junctions, whose values were derived from valence offsets and gaps, or from tunnelling fits that their authors call underestimates (Kim et al., 2017 and 2019; Cho et al., 2021). Alloys and the gaps are unchecked.", "properties": {"barrier for holes": {"bar": "missed, with too few cases, an error in a change of 0.43 eV, against a bar of 0.35 and 0.73 for predicting no change, and an error in a value of 0.58 eV, against a bar of 0.17", "least_change_taken_as_resolved": "0.75 eV"}}, "failed": {"barrier for electrons": "an error in a change of 0.83 eV, against a bar of 0.13 and 0.27 for predicting no change"}}, "warnings": "An alloy is one small ordered cell, the interfaces are undoped, and the atoms don't vibrate. Whether a layer could be grown, or would relax its strain, separate or take another structure, is untested. Each bulk layer keeps a centre of inversion, so a ferroelectric is calculated unpolarised. The superlattice's free planes can polarise. In five junctions with a titanate, barring their moves in the plane changed the r²SCAN line-up by up to 0.05 eV. Relaxed in the DFT code's r²SCAN, eleven alloys' lattice constants lay from 0.1% below to 0.8% above the interpolated ones, so an alloy's strains can be out by that much. Two B cations in equal amounts are in rock-salt order, whose gap may be far from a random alloy's. The layers share an AO plane at one interface and a BO₂ plane at the other, and the barriers are the mean of the two. Those planes leave no charge even where the cations' valences differ, so any electron gas is left out.", "definitions": "The barrier for electrons is the second layer's conduction edge less the first's, and that for holes is the first's valence edge less the second's. Of the four methods, the last is the result, and the only one that the check against measurements speaks of. The substrate only sets the lattice in the plane. Strain is positive under tension, against a lattice that in an alloy is interpolated linearly between calculated ones.", "barriers_from_the_first_layer_into_the_second_eV": {"r²SCAN": {"electrons": -0.296, "holes": -0.237}, "HSE06": {"electrons": -0.312, "holes": -0.352}, "dielectric-dependent hybrid": {"electrons": -0.384, "holes": -0.477}, "that hybrid with spin–orbit coupling": {"electrons": -0.974, "holes": -0.469}}, "calculated_alignment": "straddling (type I)", "layers": [{"material": "LaSc₀.₂₅In₀.₇₅O₃", "is_an_ordered_model_of_an_alloy": true, "strains_along_the_cell_vectors_in_the_plane_percent": [0.05, 0.05], "principal_strains_in_the_plane_percent": [0.05, 0.05], "strain_along_the_growth_percent": -0.07, "mean_bonds_A": {"In–O": 2.167, "Sc–O": 2.113}, "mean_B_O_B_angles_degrees": {"in the plane": 146.2, "across the plane": 143.5}, "electronic_permittivity_r2scan": 4.49, "share_of_exact_exchange": 0.222, "orbitals_of_the_edges_r2scan": {"valence": {"O 2p": 0.926, "In 4d": 0.055, "La 5d": 0.008, "La 4f": 0.008}, "conduction": {"O 2s": 0.233, "O 2p": 0.152, "In 5s": 0.308, "Sc 4s": 0.016, "La 5s": 0.021, "La 6s": 0.223, "La 5d": 0.009, "La 4f": 0.03}}, "gap_eV": {"r²SCAN": 4.105, "HSE06": 4.956, "dielectric-dependent hybrid": 5.431, "that hybrid with spin–orbit coupling": 5.431}, "structure_before_relaxing_A": {"symbols": ["O", "O", "O", "O", "O", "O", "O", "O", "O", "O", "O", "O", "In", "In", "In", "Sc", "La", "La", "La", "La"], "cell": [[5.815, 0.0, 0.0], [0.0, 5.815, 0.0], [0.0, 0.0, 8.217455]], "positions": [[1.308375, 1.599125, -0.205422], [4.215875, 1.308375, 0.205422], [1.599125, 4.506625, -0.205422], [4.506625, 4.215875, 0.205422], [0.290771, 0.0, 2.054364], [2.616729, 2.9075, 2.054364], [1.308375, 1.599125, 4.314149], [4.215875, 1.308375, 3.903306], [1.599125, 4.506625, 4.314149], [4.506625, 4.215875, 3.903306], [-0.290771, 0.0, 6.163091], [3.198271, 2.9075, 6.163091], [0.0, 0.0, 0.0], [2.9075, 2.9075, 0.0], [0.0, 0.0, 4.108728], [2.9075, 2.9075, 4.108728], [2.9075, 0.0, 2.054364], [0.0, 2.9075, 2.054364], [2.9075, 0.0, 6.163091], [0.0, 2.9075, 6.163091]]}, "structure_after_relaxing_A": {"symbols": ["O", "O", "O", "O", "O", "O", "O", "O", "O", "O", "O", "O", "In", "In", "In", "Sc", "La", "La", "La", "La"], "cell": [[5.815, 0.0, 0.0], [0.0, 5.815, 0.0], [0.000569, -0.008433, 8.213876]], "positions": [[1.157171, 1.74184, 7.713977], [4.063726, 1.158141, 0.487839], [1.751843, 4.648426, 7.726037], [4.658398, 4.064727, 0.499899], [0.646438, 0.235691, 2.056425], [2.284623, 3.133598, 2.092314], [1.206185, 1.749104, 4.55936], [4.064152, 1.197429, 3.641502], [1.751417, 4.609139, 4.572374], [4.609384, 4.057463, 3.654516], [5.169131, -0.244124, 6.157451], [3.530946, 2.672969, 6.121562], [0.0, -0.0, -0.0], [2.9075, 2.9075, -0.0], [0.000285, -0.004216, 4.106938], [2.907785, 2.903284, 4.106938], [2.983553, -0.269233, 2.068475], [-0.061665, 2.642708, 2.075587], [2.832016, 0.2608, 6.145401], [0.062234, 3.163859, 6.138289]]}}, {"material": "La₀.₅Bi₀.₅InO₃", "is_an_ordered_model_of_an_alloy": true, "strains_along_the_cell_vectors_in_the_plane_percent": [0.0, 0.0], "principal_strains_in_the_plane_percent": [0.0, 0.0], "strain_along_the_growth_percent": 0.21, "mean_bonds_A": {"In–O": 2.177}, "mean_B_O_B_angles_degrees": {"in the plane": 142.4, "across the plane": 140.9}, "electronic_permittivity_r2scan": 5.13, "share_of_exact_exchange": 0.195, "orbitals_of_the_edges_r2scan": {"valence": {"O 2s": 0.005, "O 2p": 0.831, "In 5p": 0.005, "La 5d": 0.011, "Bi 6s": 0.131}, "conduction": {"O 2s": 0.149, "O 2p": 0.158, "In 5s": 0.343, "In 5p": 0.016, "La 6s": 0.065, "La 5d": 0.041, "La 4f": 0.01, "Bi 6s": 0.038, "Bi 6p": 0.175}}, "gap_eV": {"r²SCAN": 3.571, "HSE06": 4.292, "dielectric-dependent hybrid": 4.57, "that hybrid with spin–orbit coupling": 3.988}, "structure_before_relaxing_A": {"symbols": ["O", "O", "O", "O", "O", "O", "O", "O", "O", "O", "O", "O", "In", "In", "In", "In", "La", "Bi", "La", "Bi"], "cell": [[5.815, 0.0, 0.0], [0.0, 5.815, 0.0], [0.0, 0.0, 8.224]], "positions": [[1.308375, 1.599125, -0.205591], [4.215875, 1.308375, 0.205591], [1.599125, 4.506625, -0.205591], [4.506625, 4.215875, 0.205591], [0.290762, 0.0, 2.056], [2.616738, 2.9075, 2.056], [1.308375, 1.599125, 4.317591], [4.215875, 1.308375, 3.906409], [1.599125, 4.506625, 4.317591], [4.506625, 4.215875, 3.906409], [-0.290762, 0.0, 6.168], [3.198262, 2.9075, 6.168], [0.0, 0.0, 0.0], [2.9075, 2.9075, 0.0], [0.0, 0.0, 4.112], [2.9075, 2.9075, 4.112], [2.9075, 0.0, 2.056], [0.0, 2.9075, 2.056], [2.9075, 0.0, 6.168], [0.0, 2.9075, 6.168]]}, "structure_after_relaxing_A": {"symbols": ["O", "O", "O", "O", "O", "O", "O", "O", "O", "O", "O", "O", "In", "In", "In", "In", "La", "Bi", "La", "Bi"], "cell": [[5.815, 0.0, 0.0], [0.0, 5.815, 0.0], [0.0, 0.0, 8.241148]], "positions": [[1.110898, 1.789255, 7.683398], [3.969999, 1.095402, 0.403757], [1.845001, 4.719598, 7.837391], [4.704102, 4.025745, 0.55775], [0.629861, 0.248592, 2.060287], [2.156047, 3.13863, 2.060287], [1.110898, 1.789255, 4.678323], [3.969999, 1.095402, 3.716817], [1.845001, 4.719598, 4.524331], [4.704102, 4.025745, 3.562824], [5.185139, -0.248592, 6.180861], [3.658953, 2.67637, 6.180861], [0.0, -0.0, -0.0], [2.9075, 2.9075, -0.0], [0.0, -0.0, 4.120574], [2.9075, 2.9075, 4.120574], [2.945157, -0.261084, 2.060287], [-0.07226, 2.701823, 2.060287], [2.869843, 0.261084, 6.180861], [0.07226, 3.113177, 6.180861]]}}], "superlattice": {"thicknesses_A": {"La₀.₅Bi₀.₅InO₃": 22.7, "LaSc₀.₂₅In₀.₇₅O₃": 26.7}, "atoms_held": [1, 3, 6, 8, 11, 14, 17, 20, 23, 26, 29, 31, 34, 36, 39, 42, 45, 48, 51, 53, 56, 59, 63, 66, 70, 73, 76, 79, 82, 85, 89, 92, 95, 98, 102, 105, 108, 111, 115, 118], "structure_before_relaxing_A": {"symbols": ["O", "O", "O", "O", "O", "O", "O", "O", "O", "O", "O", "O", "O", "O", "O", "O", "O", "O", "O", "O", "O", "O", "O", "O", "O", "O", "O", "O", "O", "O", "O", "O", "O", "In", "In", "In", "In", "In", "In", "In", "In", "In", "In", "In", "La", "La", "La", "Bi", "Bi", "Bi", "La", "La", "Bi", "Bi", "Bi", "O", "O", "O", "O", "O", "O", "O", "O", "O", "O", "O", "O", "O", "O", "O", "O", "O", "O", "O", "O", "O", "O", "O", "O", "O", "O", "O", "O", "O", "O", "O", "O", "O", "O", "O", "O", "O", "O", "O", "In", "In", "In", "In", "In", "In", "In", "In", "In", "In", "Sc", "Sc", "Sc", "La", "La", "La", "La", "La", "La", "La", "La", "La", "La", "La", "La", "La"], "cell": [[5.815, 0.0, 0.0], [0.0, 5.815, 0.0], [0.001849, -0.027407, 49.358254]], "positions": [[1.112747, 1.761848, 48.800504], [1.110898, 1.789255, 7.683398], [1.110898, 1.789255, 15.924546], [3.969999, 1.095402, 8.644905], [3.969999, 1.095402, 16.886053], [1.84685, 4.692191, 48.954497], [1.845001, 4.719598, 7.837391], [1.845001, 4.719598, 16.078539], [4.704102, 4.025745, 8.798898], [4.704102, 4.025745, 17.040046], [0.629861, 0.248592, 2.060287], [0.629861, 0.248592, 10.301435], [0.629861, 0.248592, 18.542583], [2.156047, 3.13863, 2.060287], [2.156047, 3.13863, 10.301435], [2.156047, 3.13863, 18.542583], [1.110898, 1.789255, 4.678323], [1.110898, 1.789255, 12.919471], [1.110898, 1.789255, 21.160619], [3.969999, 1.095402, 3.716817], [3.969999, 1.095402, 11.957965], [3.969999, 1.095402, 20.199113], [1.845001, 4.719598, 4.524331], [1.845001, 4.719598, 12.765479], [1.845001, 4.719598, 21.006627], [4.704102, 4.025745, 3.562824], [4.704102, 4.025745, 11.803972], [4.704102, 4.025745, 20.04512], [5.185139, 5.566408, 6.180861], [5.185139, 5.566408, 14.422009], [3.658953, 2.67637, 6.180861], [3.658953, 2.67637, 14.422009], [3.658953, 2.67637, 22.663157], [0.0, 0.0, 0.0], [5.815, 0.0, 8.241148], [5.815, 0.0, 16.482296], [2.9075, 2.9075, 8.241148], [2.9075, 2.9075, 16.482296], [5.815, 0.0, 4.120574], [5.815, 0.0, 12.361722], [5.815, 0.0, 20.60287], [2.9075, 2.9075, 4.120574], [2.9075, 2.9075, 12.361722], [2.9075, 2.9075, 20.60287], [2.945157, 5.553916, 2.060287], [2.945157, 5.553916, 10.301435], [2.945157, 5.553916, 18.542583], [5.74274, 2.701823, 2.060287], [5.74274, 2.701823, 10.301435], [5.74274, 2.701823, 18.542583], [2.869843, 0.261084, 6.180861], [2.869843, 0.261084, 14.422009], [0.07226, 3.113177, 6.180861], [0.07226, 3.113177, 14.422009], [0.07226, 3.113177, 22.663157], [1.156744, 1.748165, 24.216727], [1.157313, 1.739732, 32.430603], [1.157882, 1.731299, 40.644479], [4.063868, 1.156033, 25.204465], [4.064437, 1.1476, 33.418341], [4.065006, 1.139167, 41.632217], [4.063726, 1.158141, 0.487839], [1.751416, 4.654751, 24.228787], [1.751985, 4.646318, 32.442663], [1.752554, 4.637885, 40.656539], [4.65854, 4.062619, 25.216525], [4.659109, 4.054186, 33.430401], [4.659678, 4.045753, 41.644277], [4.658398, 4.064727, 0.499899], [0.64658, 0.233583, 26.773051], [0.647149, 0.22515, 34.986927], [0.647718, 0.216717, 43.200803], [2.284765, 3.13149, 26.80894], [2.285334, 3.123057, 35.022816], [2.285903, 3.114624, 43.236692], [1.206327, 1.746996, 29.275986], [1.206896, 1.738563, 37.489862], [1.207465, 1.73013, 45.703738], [4.064294, 1.195321, 28.358128], [4.064863, 1.186888, 36.572004], [4.065432, 1.178455, 44.78588], [1.751559, 4.607031, 29.289], [1.752128, 4.598598, 37.502876], [1.752697, 4.590165, 45.716752], [4.609526, 4.055355, 28.371142], [4.610095, 4.046922, 36.585018], [4.610664, 4.038489, 44.798894], [5.168704, 5.577201, 22.660201], [5.169273, 5.568768, 30.874077], [5.169842, 5.560335, 39.087953], [5.170411, 5.551902, 47.301829], [3.531088, 2.670861, 30.838188], [3.531657, 2.662428, 39.052064], [3.532226, 2.653995, 47.26594], [5.815142, -0.002108, 24.716626], [5.815711, -0.010541, 32.930502], [5.81628, -0.018974, 41.144378], [2.907642, 2.905392, 24.716626], [2.908211, 2.896959, 32.930502], [2.90878, 2.888526, 41.144378], [2.9075, 2.9075, 0.0], [5.815427, -0.006324, 28.823564], [5.815996, -0.014757, 37.03744], [5.816565, -0.02319, 45.251316], [2.907927, 2.901176, 28.823564], [2.908496, 2.892743, 37.03744], [2.909065, 2.88431, 45.251316], [2.983695, 5.543659, 26.785101], [2.984264, 5.535226, 34.998977], [2.984833, 5.526793, 43.212853], [5.753477, 2.6406, 26.792213], [5.754046, 2.632167, 35.006089], [5.754615, 2.623734, 43.219965], [2.831589, 0.267125, 22.648151], [2.832158, 0.258692, 30.862027], [2.832727, 0.250259, 39.075903], [2.833296, 0.241826, 47.289779], [0.062376, 3.161751, 30.854915], [0.062945, 3.153318, 39.068791], [0.063514, 3.144885, 47.282667]]}, "structure_after_relaxing_A": {"symbols": ["O", "O", "O", "O", "O", "O", "O", "O", "O", "O", "O", "O", "O", "O", "O", "O", "O", "O", "O", "O", "O", "O", "O", "O", "O", "O", "O", "O", "O", "O", "O", "O", "O", "In", "In", "In", "In", "In", "In", "In", "In", "In", "In", "In", "La", "La", "La", "Bi", "Bi", "Bi", "La", "La", "Bi", "Bi", "Bi", "O", "O", "O", "O", "O", "O", "O", "O", "O", "O", "O", "O", "O", "O", "O", "O", "O", "O", "O", "O", "O", "O", "O", "O", "O", "O", "O", "O", "O", "O", "O", "O", "O", "O", "O", "O", "O", "O", "O", "In", "In", "In", "In", "In", "In", "In", "In", "In", "In", "Sc", "Sc", "Sc", "La", "La", "La", "La", "La", "La", "La", "La", "La", "La", "La", "La", "La"], "cell": [[5.815, 0.0, 0.0], [0.0, 5.815, 0.0], [0.001849, -0.027407, 49.358254]], "positions": [[1.172361, 1.700819, 48.805566], [1.110898, 1.789255, 7.683398], [1.112602, 1.790311, 15.923383], [3.969999, 1.095402, 8.644905], [3.973801, 1.098474, 16.885154], [1.770302, 4.632155, 48.890004], [1.845001, 4.719598, 7.837391], [1.84551, 4.720305, 16.078021], [4.704102, 4.025745, 8.798898], [4.705333, 4.027783, 17.035955], [0.632853, 0.239384, 2.077754], [0.629861, 0.248592, 10.301435], [0.63562, 0.250681, 18.540192], [2.15757, 3.153899, 2.052584], [2.156047, 3.13863, 10.301435], [2.157347, 3.138801, 18.542942], [1.109785, 1.790622, 4.683533], [1.110898, 1.789255, 12.919471], [1.124573, 1.78234, 21.182893], [3.957173, 1.091174, 3.720448], [3.969999, 1.095402, 11.957965], [3.97964, 1.101169, 20.189555], [1.837421, 4.715663, 4.531583], [1.845001, 4.719598, 12.765479], [1.859804, 4.725731, 21.000283], [4.693296, 4.034013, 3.5386], [4.704102, 4.025745, 11.803972], [4.707904, 4.025874, 20.037786], [5.182046, 5.568264, 6.181292], [5.185139, 5.566408, 14.422009], [3.659517, 2.678623, 6.17908], [3.658953, 2.67637, 14.422009], [3.65989, 2.6625, 22.667323], [0.003313, 0.023807, 0.021107], [5.815, 0.0, 8.241148], [5.81747, 0.002364, 16.480559], [2.9075, 2.9075, 8.241148], [2.907243, 2.90818, 16.482087], [5.809447, 0.001682, 4.125404], [5.815, 0.0, 12.361722], [5.82276, 0.000816, 20.595427], [2.90489, 2.909776, 4.117123], [2.9075, 2.9075, 12.361722], [2.91171, 2.90674, 20.603509], [2.940546, 5.560501, 2.060754], [2.945157, 5.553916, 10.301435], [2.949823, 5.554915, 18.542444], [5.745285, 2.716602, 2.04731], [5.74274, 2.701823, 10.301435], [5.740024, 2.705787, 18.534729], [2.86741, 0.262902, 6.179434], [2.869843, 0.261084, 14.422009], [0.076177, 3.112303, 6.185048], [0.07226, 3.113177, 14.422009], [0.070267, 3.100536, 22.672153], [1.092381, 1.816078, 24.21383], [1.157313, 1.739732, 32.430603], [1.15799, 1.731943, 40.645164], [4.049215, 1.156435, 25.187889], [4.064437, 1.1476, 33.418341], [4.06434, 1.139275, 41.632983], [3.980843, 1.089279, 0.414356], [1.83809, 4.72845, 24.307858], [1.751985, 4.646318, 32.442663], [1.753473, 4.638702, 40.656271], [4.647194, 4.086267, 25.269195], [4.659109, 4.054186, 33.430401], [4.661876, 4.04491, 41.642984], [4.724078, 4.000231, 0.506042], [0.640735, 0.243337, 26.758109], [0.647149, 0.22515, 34.986927], [0.645731, 0.216348, 43.201311], [2.283895, 3.115122, 26.814724], [2.285334, 3.123057, 35.022816], [2.288528, 3.116644, 43.234734], [1.20874, 1.743721, 29.277416], [1.206896, 1.738563, 37.489862], [1.2042, 1.735495, 45.688744], [4.071434, 1.198523, 28.359204], [4.064863, 1.186888, 36.572004], [4.063856, 1.178421, 44.792974], [1.754147, 4.608249, 29.282393], [1.752128, 4.598598, 37.502876], [1.747099, 4.588722, 45.715944], [4.61392, 4.051475, 28.386524], [4.610095, 4.046922, 36.585018], [4.609738, 4.042815, 44.798262], [5.183829, 5.577563, 22.642303], [5.171525, 5.569888, 30.874279], [5.169842, 5.560335, 39.087953], [5.177476, 5.54338, 47.31883], [3.530391, 2.669892, 30.840518], [3.531657, 2.662428, 39.052064], [3.535388, 2.670905, 47.261634], [5.813503, -0.023473, 24.698808], [5.815711, -0.010541, 32.930502], [5.816228, -0.018854, 41.144925], [2.915881, 2.919886, 24.737464], [2.908211, 2.896959, 32.930502], [2.910225, 2.889577, 41.143474], [2.900633, 2.895322, -0.018037], [5.817758, -0.007855, 28.819909], [5.815996, -0.014757, 37.03744], [5.814673, -0.020576, 45.256433], [2.91033, 2.899083, 28.827786], [2.908496, 2.892743, 37.03744], [2.908081, 2.887531, 45.247529], [2.982585, 5.542254, 26.785217], [2.984264, 5.535226, 34.998977], [2.983839, 5.529689, 43.213431], [5.750355, 2.635125, 26.801798], [5.754046, 2.632167, 35.006089], [5.757818, 2.624746, 43.221333], [2.875851, 0.255864, 22.660278], [2.8333, 0.256968, 30.862616], [2.832727, 0.250259, 39.075903], [2.834944, 0.244997, 47.290729], [0.06075, 3.161382, 30.85388], [0.062945, 3.153318, 39.068791], [0.067747, 3.151369, 47.274409]]}}, "run_times": ["r²SCAN relaxation of a strained layer in the DFT code, 4 runs (20 atoms): 72 to 119 s each on 16 vCPUs (Intel Xeon).", "r²SCAN bands and permittivity of a strained layer in the DFT code, 2 runs (20 atoms): 84 to 312 s each on 16 vCPUs (AMD EPYC, Intel Xeon).", "r²SCAN, HSE06, dielectric-dependent hybrid and spin–orbit levels of a strained layer in the DFT code, 2 runs (20 atoms): 158 to 577 s each on 16 vCPUs (AMD EPYC, Intel Xeon).", "r²SCAN relaxation of the superlattice (120 atoms): 205 s on 16 vCPUs (Intel Xeon)."]}